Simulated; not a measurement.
{"formula": "CsUTe6", "space_group": "Pnma", "property": "Bader charges", "method": {"name": "r²SCAN+rVV10, with Bader's analysis of the density", "program": "our DFT code", "known_error": "In our tests on over 100 crystals, our DFT code's and VASP's mean charges of an element differed by 0.01 e in the median, and by about 0.3 e at most, in perchlorates, where our DFT code's match a calculation with all the electrons."}, "notes": ["Sites are numbered by element in the order of the structure's list, and are given only where an element's atoms differ by 0.05 e or more.", "A Bader charge is not an oxidation state: in a salt it's usually smaller, and in an alloy it also counts how the atoms share the space.", "Our own script averages the atoms' charges, and gives any maximum of the density on a bond between two like atoms of a non-metal or metalloid to those atoms.", "The values leave out spin–orbit coupling.", "The remaining notes are on the crystal's structure and ground state.", "A partly filled 5f shell has several states in r²SCAN, and a calculation can end in one that is up to 0.1 eV per atom above the lowest, with another gap and another ranking of the magnetic orders. In our tests, r²SCAN's volumes for metals with moments on uranium ran from 4% too small to 7% too large.", "r²SCAN+rVV10 can choose the wrong magnetic order, or give one to a crystal that really has none."], "caution": "The crystal's structure or ground state is in some doubt; see the notes after the results.", "structure": {"cell": {"a": 31.063, "b": 8.198, "c": 9.278}, "sites": [["Cs", "4c", 0.0381, 0.25, 0.0863], ["Cs", "4c", 0.2938, 0.25, 0.6063], ["U", "4c", 0.1239, 0.25, 0.6219], ["U", "4c", 0.3753, 0.25, 0.1019], ["Te", "4c", 0.028, 0.25, 0.4973], ["Te", "4c", 0.1519, 0.25, 0.9373], ["Te", "4c", 0.1903, 0.25, 0.3629], ["Te", "4c", 0.2804, 0.25, 0.02], ["Te", "4c", 0.4073, 0.25, 0.4306], ["Te", "4c", 0.4504, 0.25, 0.8458], ["Te", "8d", 0.057, 0.5079, 0.7357], ["Te", "8d", 0.1217, 0.0148, 0.347], ["Te", "8d", 0.1922, 0.5009, 0.7421]], "relaxed_in": "r²SCAN+rVV10", "starting_structure": "a calculated one from the Materials Project"}, "values": {"mean_charges_e": {"Cs": 0.79, "U": 1.66, "Te": -0.41}, "charges_of_unlike_sites_e": {"Te1": -0.25, "Te2": -0.5, "Te3": -0.3, "Te4": -0.49, "Te5": -0.42, "Te6": -0.29, "Te7": -0.46, "Te8": -0.43, "Te9": -0.44}, "mean_basin_volumes_Å3": {"Cs": 39.7, "U": 21.3, "Te": 39.1}}, "ground_state": {"method": "r²SCAN+rVV10", "program": "our DFT code", "energy_above_hull_meV_per_atom": 0, "magnetic_order": "ferromagnetic", "kind_of_order_is_decided_in_this_method": false}, "notes_on_the_results": {"notes": ["The remaining notes are on the crystal's structure and ground state.", "The ground state's moments on uranium are the spins alone, without the orbital moments that spin–orbit coupling brings. The real moments on uranium, and their order, may be quite different, and in many such metals they vanish.", "The magnetic order is undecided, since the lowest states are too close to rank with confidence.", "In r²SCAN+rVV10, a gap as narrow as this crystal's is often half the real one, or less."]}, "run_times": {"this_property": ["Our DFT code, r²SCAN+rVV10 single point with Bader charges (64 atoms, 40 k-points, spin-polarised): 28 min on 32 vCPUs (AMD EPYC)."]}}